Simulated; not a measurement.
{"formula": "GdB6", "space_group": "Pm-3m", "property": "the band gap in LAK, TASK, mTASK or HLE17, semilocal stand-ins for a hybrid", "method": {"name": "a meta-GGA made for gaps, starting from the crystal as relaxed in r²SCAN", "program": "VASP 6.6.1", "settings": {"functional": "TASK"}, "run_in": "TASK", "in_general": "Each meta-GGA is self-consistent on the ground state's structure and magnetic order, without spin–orbit coupling. In our tests against measured gaps, mean errors for s–p semiconductors and wide-gap insulators were: TASK +0.1 and −0.5 eV, mTASK +0.4 and +0.5, LAK −0.2 and −2.4, HLE17 −0.3 and −1.7, and r²SCAN −0.6 and −2.5. All were low for oxides with empty d shells, and TASK averaged −0.7 in oxides and fluorides. VASP gives the levels, and our own scripts find the band edges. Any check in GPAW calls Libxc through a wrapper of our own for LAK and HLE17, and makes some of its PAW files afresh.", "caveats": ["In an insulator, potentials of this kind put the f levels of Gd too near the Fermi level. So a real gap that involves them usually comes out too small, and is often missing where the shell holds electrons."]}, "notes": ["In an insulator, potentials of this kind put the f levels of Gd too near the Fermi level. So a real gap that involves them usually comes out too small, and is often missing where the shell holds electrons."], "structure": {"cell": {"a": 4.1}, "sites": [["Gd", "1a", 0, 0, 0], ["B", "6f", 0.1991, 0.5, 0.5]], "relaxed_in": "r²SCAN", "starting_structure": "a measured one from the Crystallography Open Database"}, "values": {"band_gap_in_TASK_in_eV": 0, "excess_of_the_least_direct_gap_over_the_band_gap_in_TASK_in_eV": null}, "notes_on_the_results": {"notes": ["Band gap in TASK, by VASP, on the structure and in the magnetic order that r²SCAN gave: none, so it is a metal. It keeps the ground state's symmetry and order of moments, so a gapped state with the orbitals or the charges ordered otherwise would be missed.", "Band gap in r²SCAN itself, by our DFT code in the ground state: none, so it is a metal.", "Moments within atomic spheres in TASK: Gd 7.05 μB (r²SCAN has 6.97)."]}, "run_times": {"this_calculation": ["VASP, TASK ground state and band-edge search, including its r²SCAN start (14 atoms, 160 k-points, spin-polarised): 11 min on 16 vCPUs (Intel Xeon)."]}}